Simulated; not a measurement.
{"formula": "BiTeSe", "space_group": "C2/m", "property": "surface energy and band edges", "of": {"face": "(2 0 -1)", "termination": "Se, with Te at 0.52 Å beneath it as cut"}, "method": {"name": "r²SCAN+rVV10 on a slab, with HSE06 for the band edges that are marked so", "program": "dft", "known_error": "In our tests on ten faces, ionisation energies were on average 0.4 eV off in HSE06 and 0.8 in r²SCAN, and up to 1.1 and 1.7 too low (MgO), and seven faces' affinities 0.3 and 0.4 eV off on average, and up to 0.9 and 1.2; the surface energy is untested."}, "notes": ["The cut breaks 2.7 Te–Te (3.23 Å) bonds per nm², besides 5.4 Bi–Se (3.42 Å) contacts, for the two new faces together.", "The slab is bare and stoichiometric. A learned potential (PET-OMat) chose its cut and starting positions, from which r²SCAN+rVV10 relaxed it, with its middle held. A reconstruction may have been missed.", "The remaining notes are on the crystal's structure and ground state.", "The ground state's two gaps alone don't show whether spin–orbit coupling has inverted the bands.", "Without spin–orbit coupling, the gap in r²SCAN+rVV10 of a compound of Pb, Bi or Po can be far wider than the real one, as it is in PbTe and Bi₂Te₃.", "With spin–orbit coupling a gap in r²SCAN+rVV10 is usually too narrow, unless the bands are inverted, so it needn't be nearer the real one than the gap without."], "caution": "Some of these results are doubtful; see the notes after them.", "structure": {"cell": {"a": 15.95, "b": 4.333, "c": 5.95, "beta": 106.44}, "sites": [["Bi", "4i", 0.1621, 0, 0.2492], ["Te", "4i", 0.4809, 0, 0.7525], ["Se", "4i", 0.2086, 0, 0.7227]], "relaxed_in": "r²SCAN+rVV10", "starting_structure": "a calculated one from the Alexandria database", "slab": {"atoms": 24, "thickness_A": 21.4, "surface_cell": {"a": 4.33, "b": 8.77, "gamma": 75.7}}}, "values": {"surface_energy_J_per_m2": 0.21, "ionisation_energy_eV": 5.09, "electron_affinity_eV": 4.72, "ionisation_energy_hse06_eV": 5.21, "electron_affinity_hse06_eV": 4.53, "gap_at_face_eV": 0.37, "tensile_surface_stress_averaged_over_directions_N_per_m": 0.3, "outer_atoms_move_out_from_slab_middle_A": {"Se": 0.07}}, "ground_state": {"method": "r²SCAN+rVV10", "program": "dft", "energy_above_hull_meV_per_atom": 52, "magnetic_order": "none"}, "notes_on_the_results": {"notes": ["The values leave out spin–orbit coupling, which takes the crystal's gap from 0.37 to 0.22 eV, and can move both band edges. If it inverts the bands, the real face may have states that cross the gap."]}, "run_times": {"this_property": ["The learned potential PET-OMat, first guess at the structure, which DFT may not use (6 atoms): 10 s on 4 vCPUs (AMD EPYC).", "The learned potential PET-OMat, screening and relaxations of candidate slabs, 3 runs (at most 128 atoms): from 38 s (1 face) to 1.9 min (14 faces) on 16 vCPUs (AMD EPYC), summing to 3.6 min.", "r²SCAN+rVV10 relaxation in a fixed cell (18 atoms, 18 k-points, cell with vacuum, 8 steps): 1.9 min on 4 vCPUs (Intel Xeon 6975P-C).", "r²SCAN+rVV10 relaxation in a fixed cell, 8 runs (cell with vacuum): from 36 s (24 atoms, 18 k-points, 4 steps) to 5.0 min (42 atoms, 27 k-points, 11 steps) on 16 vCPUs (Intel Xeon), summing to 13 min.", "r²SCAN+rVV10 single point, 6 runs: from 14 s (6 atoms, 168 k-points) to 50 s (18 atoms, 28 k-points, cell with vacuum) on 4 vCPUs, summing to 3.0 min.", "r²SCAN+rVV10 single point, 9 runs: from 19 s (30 atoms, 8 k-points, cell with vacuum) to 2.3 min (42 atoms, 52 k-points, cell with vacuum) on 16 vCPUs (Intel Xeon), summing to 6.3 min.", "r²SCAN+rVV10 single point with band energies, 3 runs (cell with vacuum): from 60 s (24 atoms, 28 k-points, bands at 35 k-points) to 84 s (42 atoms, 14 k-points, bands at 21 k-points) on 16 vCPUs (Intel Xeon), summing to 3.5 min.", "r²SCAN+rVV10 single point with band energies, 2 runs (6 atoms, bands at 1 k-point): 8 s (100 k-points) and 9 s (135 k-points) on 4 vCPUs (Intel Xeon).", "HSE06 single point with band energies (6 atoms, 100 k-points, bands at 8 k-points): 27 s on 16 vCPUs (AMD EPYC).", "HSE06 single point, 3 runs (8 k-points, cell with vacuum): from 53 s (18 atoms) to 4.0 min (30 atoms) on 16 vCPUs (Intel Xeon), summing to 6.0 min.", "Together these used 9.0 vCPU-hours.", "These runs were for 4 cuts of its faces together."]}}